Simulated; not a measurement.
{"series": "Responses to fields and strains: ZrO2 with 2 Ga on cation sites and 1 anion vacancy, in a cell of 32 formula units, as a (001) film", "what_changes": "the strain", "about": "These values are gathered from the members' own records, and the series may have further members that aren't given here. A pair of members is compared in the methods that have both. The methods disagree on it if two put it in opposite orders, each by more than any stated margin, and it's otherwise too close to tell if one is within that margin. Signs are counted likewise. A percentage is null where the mean size is within the margin. Agreement between methods doesn't show that they're right.", "quantities": [{"quantity": "the polar phase's static permittivity normal to the film", "methods_and_checks": ["DFT, for one domain at 0 K, from structures that the learned potential PET-MAD proposed. Each functional has its own relaxations. Against measurements, the static permittivity of stress-free cells in r²SCAN+rVV10 had errors of −31 to +145% (8 values) in HfO2 and its alloys and −11 to +27% (6 values) in ZrO2 and its alloys."], "members": [{"member": "-3%", "r²SCAN+rVV10": 33.6, "r²SCAN": 34.7, "PBEsol": 35.2, "LDA": 35.1}, {"member": "-2%", "r²SCAN+rVV10": 34.1, "r²SCAN": 35.2, "PBEsol": 35.9, "LDA": 35.0}, {"member": "-1%", "r²SCAN+rVV10": 34.9, "r²SCAN": 35.7, "PBEsol": 36.2, "LDA": 35.2}, {"member": "0%", "r²SCAN+rVV10": 35.5, "r²SCAN": 36.1, "PBEsol": 35.9, "LDA": 35.9}, {"member": "1%", "r²SCAN+rVV10": 35.4, "r²SCAN": 35.9, "PBEsol": 35.5, "LDA": 35.5}, {"member": "2%", "note": "In r²SCAN the polar cell lies 27% of the way from the pure phase to the tetragonal phase, so its piezoelectric constants can be far from an undistorted one's.", "r²SCAN+rVV10": 35.1, "r²SCAN": 36.4, "PBEsol": 35.2, "LDA": 34.2}, {"member": "3%", "note": "In r²SCAN+rVV10 and PBEsol the polar cell lies 25 to 27% of the way from the pure phase to the tetragonal phase, so its piezoelectric constants can be far from an undistorted one's.", "r²SCAN+rVV10": 35.8, "PBEsol": 35.9, "LDA": 33.4}], "agreement": {"margin": 0.4, "all methods": {"on_each_member's_sign": {"agree": 7, "disagree": 0}, "on_each_pair's_order": {"agree": 1, "disagree": 9, "too_close_to_tell": 11}}, "PBEsol against r²SCAN+rVV10": {"on_each_member's_sign": {"agree": 7, "disagree": 0}, "on_each_pair's_order": {"agree": 5, "disagree": 2, "too_close_to_tell": 14}, "mean_difference": 0.771, "mean_absolute_difference_as_percent_of_the_mean_size": 2.2, "mean_absolute_difference_in_changes_between_members_as_percent_of_their_mean_size": 93.9}, "LDA against r²SCAN+rVV10": {"on_each_member's_sign": {"agree": 7, "disagree": 0}, "on_each_pair's_order": {"agree": 4, "disagree": 6, "too_close_to_tell": 11}, "mean_difference": -0.0143, "mean_absolute_difference_as_percent_of_the_mean_size": 2.7, "mean_absolute_difference_in_changes_between_members_as_percent_of_their_mean_size": 157.6}, "r²SCAN against r²SCAN+rVV10": {"on_each_member's_sign": {"agree": 6, "disagree": 0}, "on_each_pair's_order": {"agree": 9, "disagree": 0, "too_close_to_tell": 6}, "mean_difference": 0.9, "mean_absolute_difference_as_percent_of_the_mean_size": 2.6, "mean_absolute_difference_in_changes_between_members_as_percent_of_their_mean_size": 42.6}}}, {"quantity": "the polar phase's e33, in C/m²", "methods_and_checks": ["DFT, for one domain at 0 K, from structures that the learned potential PET-MAD proposed. Each functional has its own relaxations. Signs are for an axis along the polarisation, as counted from the fluorite structure. This quantity wasn't checked against measurements in HfO2 or ZrO2."], "members": [{"member": "-3%", "r²SCAN+rVV10": -0.07, "r²SCAN": 0.16, "PBEsol": 0.05, "LDA": -0.31}, {"member": "-2%", "r²SCAN+rVV10": -0.5, "r²SCAN": -0.3, "PBEsol": -0.34, "LDA": -0.68}, {"member": "-1%", "r²SCAN+rVV10": -0.9, "r²SCAN": -0.73, "PBEsol": -0.76, "LDA": -1.0}, {"member": "0%", "r²SCAN+rVV10": -1.28, "r²SCAN": -1.11, "PBEsol": -1.2, "LDA": -1.32}, {"member": "1%", "r²SCAN+rVV10": -1.57, "r²SCAN": -1.41, "PBEsol": -1.54, "LDA": -1.69}, {"member": "2%", "note": "In r²SCAN the polar cell lies 27% of the way from the pure phase to the tetragonal phase, so its piezoelectric constants can be far from an undistorted one's.", "r²SCAN+rVV10": -1.81, "r²SCAN": -1.76, "PBEsol": -1.8, "LDA": -1.96}, {"member": "3%", "note": "In r²SCAN+rVV10 and PBEsol the polar cell lies 25 to 27% of the way from the pure phase to the tetragonal phase, so its piezoelectric constants can be far from an undistorted one's.", "r²SCAN+rVV10": -2.15, "PBEsol": -2.15, "LDA": -2.19}], "agreement": {"margin": 0.015, "all methods": {"on_each_member's_sign": {"agree": 6, "disagree": 1}, "on_each_pair's_order": {"agree": 21, "disagree": 0}}, "PBEsol against r²SCAN+rVV10": {"on_each_member's_sign": {"agree": 6, "disagree": 1}, "on_each_pair's_order": {"agree": 21, "disagree": 0}, "mean_difference": 0.0771, "mean_absolute_difference_as_percent_of_the_mean_size": 6.5, "mean_absolute_difference_in_changes_between_members_as_percent_of_their_mean_size": 8.7}, "LDA against r²SCAN+rVV10": {"on_each_member's_sign": {"agree": 7, "disagree": 0}, "on_each_pair's_order": {"agree": 21, "disagree": 0}, "mean_difference": -0.124, "mean_absolute_difference_as_percent_of_the_mean_size": 10.5, "mean_absolute_difference_in_changes_between_members_as_percent_of_their_mean_size": 9.8}, "r²SCAN against r²SCAN+rVV10": {"on_each_member's_sign": {"agree": 5, "disagree": 1}, "on_each_pair's_order": {"agree": 15, "disagree": 0}, "mean_difference": 0.163, "mean_absolute_difference_as_percent_of_the_mean_size": 16.0, "mean_absolute_difference_in_changes_between_members_as_percent_of_their_mean_size": 8.3}}}, {"quantity": "the polar phase's d33 with its plane clamped, in pm/V", "methods_and_checks": ["DFT, for one domain at 0 K, from structures that the learned potential PET-MAD proposed. Each functional has its own relaxations. Signs are for an axis along the polarisation, as counted from the fluorite structure. This quantity wasn't checked against measurements in HfO2 or ZrO2."], "members": [{"member": "-3%", "r²SCAN+rVV10": -0.21, "r²SCAN": 0.33, "PBEsol": 0.08, "LDA": -0.74}, {"member": "-2%", "r²SCAN+rVV10": -1.24, "r²SCAN": -0.8, "PBEsol": -0.9, "LDA": -1.64}, {"member": "-1%", "r²SCAN+rVV10": -2.31, "r²SCAN": -1.91, "PBEsol": -2.03, "LDA": -2.53}, {"member": "0%", "r²SCAN+rVV10": -3.39, "r²SCAN": -2.97, "PBEsol": -3.32, "LDA": -3.5}, {"member": "1%", "r²SCAN+rVV10": -4.33, "r²SCAN": -3.94, "PBEsol": -4.46, "LDA": -4.71}, {"member": "2%", "note": "In r²SCAN the polar cell lies 27% of the way from the pure phase to the tetragonal phase, so its piezoelectric constants can be far from an undistorted one's. The polar phase's softest strain has a modulus of 37 GPa in r²SCAN+rVV10, 24 GPa in r²SCAN, 36 GPa in PBEsol and 46 GPa in LDA, so the constants d that involve it are uncertain.", "r²SCAN+rVV10": -5.24, "r²SCAN": -5.19, "PBEsol": -5.46, "LDA": -5.74}, {"member": "3%", "note": "In r²SCAN+rVV10 and PBEsol the polar cell lies 25 to 27% of the way from the pure phase to the tetragonal phase, so its piezoelectric constants can be far from an undistorted one's. The polar phase's softest strain has a modulus of 15 GPa in r²SCAN+rVV10, 13 GPa in PBEsol and 34 GPa in LDA, so the constants d that involve it are uncertain.", "r²SCAN+rVV10": -6.59, "PBEsol": -6.84, "LDA": -6.74}], "agreement": {"margin": 0.05, "all methods": {"on_each_member's_sign": {"agree": 6, "disagree": 1}, "on_each_pair's_order": {"agree": 21, "disagree": 0}}, "PBEsol against r²SCAN+rVV10": {"on_each_member's_sign": {"agree": 6, "disagree": 1}, "on_each_pair's_order": {"agree": 21, "disagree": 0}, "mean_difference": 0.0543, "mean_absolute_difference_as_percent_of_the_mean_size": 6.8, "mean_absolute_difference_in_changes_between_members_as_percent_of_their_mean_size": 11.0}, "LDA against r²SCAN+rVV10": {"on_each_member's_sign": {"agree": 7, "disagree": 0}, "on_each_pair's_order": {"agree": 21, "disagree": 0}, "mean_difference": -0.327, "mean_absolute_difference_as_percent_of_the_mean_size": 9.8, "mean_absolute_difference_in_changes_between_members_as_percent_of_their_mean_size": 7.3}, "r²SCAN against r²SCAN+rVV10": {"on_each_member's_sign": {"agree": 5, "disagree": 1}, "on_each_pair's_order": {"agree": 15, "disagree": 0}, "mean_difference": 0.373, "mean_absolute_difference_as_percent_of_the_mean_size": 13.4, "mean_absolute_difference_in_changes_between_members_as_percent_of_their_mean_size": 7.4}}}, {"quantity": "the monoclinic phase's static permittivity normal to the film, with its long axis (when stress-free) along the film's normal and its twofold axis in the film's plane", "methods_and_checks": ["DFT, for one domain at 0 K, from structures that the learned potential PET-MAD proposed. Each functional has its own relaxations. Against measurements, the static permittivity of stress-free cells in r²SCAN+rVV10 had errors of −31 to +145% (8 values) in HfO2 and its alloys and −11 to +27% (6 values) in ZrO2 and its alloys."], "members": [{"member": "-3%", "r²SCAN+rVV10": 16.2, "r²SCAN": 16.4, "PBEsol": 16.7, "LDA": 16.0}, {"member": "-2%", "r²SCAN+rVV10": 16.4, "r²SCAN": 16.9, "PBEsol": 17.0, "LDA": 16.1}, {"member": "-1%", "r²SCAN+rVV10": 16.8, "r²SCAN": 16.9, "PBEsol": 17.3, "LDA": 16.4}, {"member": "0%", "r²SCAN+rVV10": 16.7, "r²SCAN": 17.0, "PBEsol": 17.4, "LDA": 16.5}], "agreement": {"margin": 0.2, "all methods": {"on_each_member's_sign": {"agree": 4, "disagree": 0}, "on_each_pair's_order": {"agree": 2, "disagree": 0, "too_close_to_tell": 4}}, "r²SCAN against r²SCAN+rVV10": {"on_each_member's_sign": {"agree": 4, "disagree": 0}, "on_each_pair's_order": {"agree": 2, "disagree": 0, "too_close_to_tell": 4}, "mean_difference": 0.275, "mean_absolute_difference_as_percent_of_the_mean_size": 1.7, "mean_absolute_difference_in_changes_between_members_as_percent_of_their_mean_size": 61.9}, "PBEsol against r²SCAN+rVV10": {"on_each_member's_sign": {"agree": 4, "disagree": 0}, "on_each_pair's_order": {"agree": 4, "disagree": 0, "too_close_to_tell": 2}, "mean_difference": 0.575, "mean_absolute_difference_as_percent_of_the_mean_size": 3.5, "mean_absolute_difference_in_changes_between_members_as_percent_of_their_mean_size": 33.3}, "LDA against r²SCAN+rVV10": {"on_each_member's_sign": {"agree": 4, "disagree": 0}, "on_each_pair's_order": {"agree": 4, "disagree": 0, "too_close_to_tell": 2}, "mean_difference": -0.275, "mean_absolute_difference_as_percent_of_the_mean_size": 1.7, "mean_absolute_difference_in_changes_between_members_as_percent_of_their_mean_size": 33.3}}}, {"quantity": "the tetragonal phase's static permittivity normal to the film, with its fourfold axis in the film's plane", "methods_and_checks": ["DFT, for one domain at 0 K, from structures that the learned potential PET-MAD proposed. Each functional has its own relaxations. Against measurements, the static permittivity of stress-free cells in r²SCAN+rVV10 had errors of −31 to +145% (8 values) in HfO2 and its alloys and −11 to +27% (6 values) in ZrO2 and its alloys."], "members": [{"member": "-2%", "r²SCAN+rVV10": 43.8, "r²SCAN": 49.1, "PBEsol": 46.4, "LDA": 37.3}, {"member": "-1%", "r²SCAN+rVV10": 49.4, "r²SCAN": 56.0, "PBEsol": 53.1, "LDA": 42.8}, {"member": "0%", "r²SCAN+rVV10": 55.4, "r²SCAN": 64.3, "PBEsol": 60.2, "LDA": 47.8}, {"member": "1%", "note": "In r²SCAN+rVV10, r²SCAN and PBEsol the tetragonal cell has distorted with the cell's own period, and only 0 to 72% of the Hf and Zr that could have eight bonds keep them. That can halve its permittivity. The other methods are in a less distorted form.", "r²SCAN+rVV10": 50.7, "r²SCAN": 20.5, "PBEsol": 20.8, "LDA": 52.4}], "agreement": {"margin": 0.5, "all methods": {"on_each_member's_sign": {"agree": 4, "disagree": 0}, "on_each_pair's_order": {"agree": 3, "disagree": 3}}, "r²SCAN against r²SCAN+rVV10": {"on_each_member's_sign": {"agree": 4, "disagree": 0}, "on_each_pair's_order": {"agree": 4, "disagree": 2}, "mean_difference": -2.35, "mean_absolute_difference_as_percent_of_the_mean_size": 25.6, "mean_absolute_difference_in_changes_between_members_as_percent_of_their_mean_size": 328.5}, "PBEsol against r²SCAN+rVV10": {"on_each_member's_sign": {"agree": 4, "disagree": 0}, "on_each_pair's_order": {"agree": 4, "disagree": 2}, "mean_difference": -4.7, "mean_absolute_difference_as_percent_of_the_mean_size": 20.6, "mean_absolute_difference_in_changes_between_members_as_percent_of_their_mean_size": 291.4}, "LDA against r²SCAN+rVV10": {"on_each_member's_sign": {"agree": 4, "disagree": 0}, "on_each_pair's_order": {"agree": 5, "disagree": 1}, "mean_difference": -4.75, "mean_absolute_difference_as_percent_of_the_mean_size": 11.2, "mean_absolute_difference_in_changes_between_members_as_percent_of_their_mean_size": 77.6}}}, {"quantity": "the monoclinic phase's static permittivity normal to the film, with its long axis (when stress-free) in the film's plane and its twofold axis in the film's plane", "methods_and_checks": ["DFT, for one domain at 0 K, from structures that the learned potential PET-MAD proposed. Each functional has its own relaxations. Against measurements, the static permittivity of stress-free cells in r²SCAN+rVV10 had errors of −31 to +145% (8 values) in HfO2 and its alloys and −11 to +27% (6 values) in ZrO2 and its alloys."], "members": [{"member": "1%", "r²SCAN+rVV10": 21.9, "r²SCAN": 22.3, "PBEsol": 22.9, "LDA": 21.7}, {"member": "2%", "r²SCAN+rVV10": 21.8, "r²SCAN": 22.1, "PBEsol": 22.7, "LDA": 21.5}, {"member": "3%", "r²SCAN+rVV10": 21.6, "r²SCAN": 21.9, "PBEsol": 22.5, "LDA": 21.4}], "agreement": {"margin": 0.2, "all methods": {"on_each_member's_sign": {"agree": 3, "disagree": 0}, "on_each_pair's_order": {"agree": 1, "disagree": 0, "too_close_to_tell": 2}}, "r²SCAN against r²SCAN+rVV10": {"on_each_member's_sign": {"agree": 3, "disagree": 0}, "on_each_pair's_order": {"agree": 1, "disagree": 0, "too_close_to_tell": 2}, "mean_difference": 0.333, "mean_absolute_difference_as_percent_of_the_mean_size": 1.5, "mean_absolute_difference_in_changes_between_members_as_percent_of_their_mean_size": null}, "PBEsol against r²SCAN+rVV10": {"on_each_member's_sign": {"agree": 3, "disagree": 0}, "on_each_pair's_order": {"agree": 1, "disagree": 0, "too_close_to_tell": 2}, "mean_difference": 0.933, "mean_absolute_difference_as_percent_of_the_mean_size": 4.3, "mean_absolute_difference_in_changes_between_members_as_percent_of_their_mean_size": null}, "LDA against r²SCAN+rVV10": {"on_each_member's_sign": {"agree": 3, "disagree": 0}, "on_each_pair's_order": {"agree": 1, "disagree": 0, "too_close_to_tell": 2}, "mean_difference": -0.233, "mean_absolute_difference_as_percent_of_the_mean_size": 1.1, "mean_absolute_difference_in_changes_between_members_as_percent_of_their_mean_size": null}}}]}